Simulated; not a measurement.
{"formula": "Ta3TeI7", "space_group": "P6_3mc", "property": "effective masses", "method": {"name": "r²SCAN+rVV10 without spin–orbit coupling or phonons, as the bare bands' conductivity masses, averaged over each edge's carriers at 300 K", "program": "The DFT code and BoltzTraP2 26.3.1", "known_error": "We have no test on bands as narrow as its holes', whose masses depend strongly on the functional, and whose real carriers often hop as small polarons, while in our tests the electrons' masses of 12 semiconductors were 8% off HSE06's."}, "notes": ["A carrier's mass is the harmonic mean over directions.", "The distance to the next band is the least at one k-point, among the states within 0.1 eV of the edge.", "Spin–orbit coupling on its heavy atoms can change the masses markedly.", "Coordinates of k are in the reciprocal axes of the conventional cell."], "caution": "The crystal's structure or ground state is in some doubt; see the notes after the results.", "structure": {"cell": {"a": 7.62, "c": 14.027}, "sites": [["Ta", "6c", 0.1303, 0.8697, 0], ["Te", "2a", 0, 0, 0.1492], ["I", "2b", "1/3", "2/3", 0.8954], ["I", "6c", 0.1692, 0.8308, 0.3686], ["I", "6c", 0.4984, 0.5016, 0.6092]], "relaxed_in": "r²SCAN+rVV10", "starting_structure": "a calculated one from the Materials Project"}, "values": {"electron_mass_mₑ": 1.2, "electron_masses_by_direction_mₑ": {"in the ab plane": 2.1, "along c": 0.68}, "electron_density_of_states_mass_mₑ": 1.2, "effective_density_of_conduction_states_at_300_K_per_cm3": 3.4e+19, "conduction_bottom_at": "Γ", "distance_to_the_next_conduction_band_eV": 0.24, "hole_mass_mₑ": 8.9, "hole_masses_by_direction_mₑ": {"in the ab plane": 14, "along c": 5.3}, "hole_density_of_states_mass_mₑ": 14, "effective_density_of_valence_states_at_300_K_per_cm3": 1.3e+21, "valence_top_at": "near k = (0.3, 0, 0)", "distance_to_the_next_valence_band_eV": 0.0}, "ground_state": {"method": "r²SCAN+rVV10", "program": "dft", "energy_above_hull_meV_per_atom": 0, "magnetic_order": "none"}, "notes_on_the_results": {"notes": ["The valence band comes within 0.02 eV of its top at Γ too.", "The remaining notes are on the crystal's structure and ground state.", "At its size, the gap in r²SCAN+rVV10 is typically 20 to 40% too narrow, by our tests, and can be under half the real one."]}, "run_times": {"this_property": ["r²SCAN+rVV10 single point with band energies, 6 runs (22 atoms, 48 k-points): from 19 s (bands at 14 k-points) to 4.5 min (bands at 320 k-points) on 16 vCPUs, summing to 11 min.", "r²SCAN+rVV10 single point with band energies (22 atoms, 48 k-points, bands at 1 k-point): 31 s on 4 vCPUs (AMD EPYC).", "BoltzTraP2, band interpolation and Boltzmann transport (22 atoms, 6 bands, 241 irreducible k-points): 7 s on 4 vCPUs (AMD EPYC).", "Together these used 3.1 vCPU-hours."]}}